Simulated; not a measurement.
{"formula": "LaAgP4O12", "space_group": "P2_1/c", "property": "point defect", "of": {"defect": "La vacancy"}, "method": {"name": "r²SCAN supercell at one k-point, searched from several starting structures in PBEsol, corrected for its size, and set against HSE06's band edges", "program": "VASP 6.6.1, with our DFT code for the band edges and the permittivity, and pydefect 0.10.1 for the correction"}, "notes": ["Charges from +1 to −3 were calculated, in a supercell of 144 atoms whose images lie 12.4 Å apart. There, at one mean-value k-point, away from Γ, VASP relaxed 59 defect structures with PBEsol, and then, with r²SCAN, the best at each charge that the defect held. A relaxation stops, often at its first step in the second functional, once it is predicted to gain under 4 meV more in the first or 8 meV in the second, and that gain is counted. One that runs out of steps may have up to 50 meV left. The size correction (after Kumagai and Oba) uses a static permittivity of 6.7 to 7.8 by axis.", "The remaining notes are on the crystal's structure and ground state.", "r²SCAN puts Cu's and Ag's filled d levels too high, so such a compound's gap is typically 0.8 to 1.5 eV too narrow, and can close."], "caution": "Some of these results are doubtful; see the notes after them.", "values": {"stable_charges": null, "transition_levels": null, "formation_energy_with_fermi_level_at_valence_band_top_eV": null, "formation_energy_with_fermi_level_in_mid_gap_eV": null}, "structure": {"cell": {"a": 7.307, "b": 13.232, "c": 12.416, "beta": 125.55}, "sites": [["Ag", "4e", 0.0675, 0.2241, 0.068], ["La", "4e", 0.4619, 0.2155, 0.9758], ["P", "4e", 0.0074, 0.5977, 0.2554], ["P", "4e", 0.119, 0.6139, 0.7367], ["P", "4e", 0.338, 0.6273, 0.1937], ["P", "4e", 0.4278, 0.0875, 0.696], ["O", "4e", 0.0808, 0.5146, 0.7931], ["O", "4e", 0.0869, 0.1411, 0.8962], ["O", "4e", 0.0964, 0.6202, 0.1671], ["O", "4e", 0.1919, 0.6017, 0.4], ["O", "4e", 0.1934, 0.1639, 0.2937], ["O", "4e", 0.2133, 0.6906, 0.8438], ["O", "4e", 0.3037, 0.579, 0.714], ["O", "4e", 0.3183, 0.7102, 0.1058], ["O", "4e", 0.3454, 0.1582, 0.5828], ["O", "4e", 0.3521, 0.5235, 0.1329], ["O", "4e", 0.3592, 0.1063, 0.7861], ["O", "4e", 0.4811, 0.1324, 0.1618]], "relaxed_in": "r²SCAN", "starting_structure": "a measured one from the Crystallography Open Database"}, "ground_state": {"method": "r²SCAN", "program": "our DFT code", "energy_above_hull_meV_per_atom": 0, "magnetic_order": "none"}, "notes_on_the_results": {"notes": ["The band edges are HSE06's, by our DFT code, 5.8 eV apart. Aligned by the mean electrostatic potential, HSE06's valence-band top lies 1.00 eV below r²SCAN's, and its conduction-band bottom 0.47 eV above r²SCAN's, whose gap is 4.30 eV with the supercell's settings. Unless it is said below, a deep level stays put while those edges move, so its depth changes by that edge's shift.", "The defect's levels aren't settled, since at a charge of +1, 0 and −1 a run didn't finish or didn't settle.", "The study goes on without counting those runs of the defect, so none of the numbers below is settled. As the Fermi level rises through the gap, the defect's charge goes from 0 to −1, then −2, then −3. (0/−1) isn't settled: at a charge of 0, a state that holds its hole may be missing. (−1/−2) isn't settled: at a charge of −1, a state that holds its hole may be missing. (−2/−3) lies 3.40 eV above the valence-band top and 2.37 eV below the conduction-band bottom: its hole traps itself on a single Ag (one with 4 O neighbours). That comes from the closed shell's own orbital, counted from the band edge, which avoids the self-interaction that spreads such a carrier. This level moves with that edge, so HSE06's shift is no part of its depth. It isn't known whether the defect can turn positive.", "At a charge of −3, its 8 nearest O (at first 2.45 to 2.57 Å away) move by 0.1 to 0.4 Å outwards. At a charge of −2 the defect has the trapped hole. 79% of its orbital is on one Ag, with 7% on one O nearby. The Ag's 4 bonds to O, of 2.25 to 2.50 Å, shorten by between 0.00 and 0.27 Å. The Ag moves 0.21 Å relative to those neighbours. Farther out, one O at 2.88 Å moves most, by 0.33 Å inwards.", "Formation energy, not settled: 0.82 eV with the Fermi level in mid-gap (6.09 eV or less at the valence-band top and −7.32 eV at the conduction-band bottom), under the conditions of growth that favour the defect most, with a chemical potential, counted from the element at 0 K, of −11.38 eV for La, in equilibrium with O₂ gas at 1000 K and 1 bar, solid AgPO₃ from the Materials Project and solid LaP₅O₁₄ from the Materials Project. Under the conditions that favour it least, it costs 2.35 eV more. Where the energy is below zero, the defect would form until it had moved the Fermi level.", "At a charge of −2 the defect can capture an electron from the conduction-band bottom, which frees 2.37 eV. Its luminescence isn't settled, since its levels aren't, so these numbers are only for information. The atoms then move, by 4.4 amu^½ Å in mass-weighted distance, and give 1.12 eV to phonons, so the emission peaks at 1.25 eV. Of that relaxation, 0.32 eV is the correction for the cell's size, mostly for the ions' polarisation beyond it. The motion and its forces are only those within the cell. By the forces that set off that motion, the phonons' mean energy is 79 meV, and so the Huang–Rhys factor is 14. That makes the band 0.70 eV wide at half its height in the cold, and 0.74 eV at 300 K. The two states' parabolas cross 0.35 eV up, which is the classical barrier to capture without light. Any error in HSE06's gap passes into these energies.", "At a charge of +1, 0 and −1 at least one starting structure didn't settle, or rearranged the whole cell, and is left out. At a charge of −1 or above, the vacancy's holes can bond the anions around it in many ways. So further starting structures brought those anions together, or moved one towards the empty site. The most promising new structures, if any, were also relaxed in r²SCAN, and count where it finds them clearly lower. A still lower one isn't ruled out.", "These further numbers aren't settled. States at a charge of 0 and −1 aren't counted, since this method can't put a further, loosely held hole on the same footing as the trapped first one. If they are counted, then by r²SCAN's own states, at +1, 0, −1, −2 and −3, without the trapped one, (0/−1) lies 0.65 eV above the valence-band top, and (−1/−2) lies 2.54 eV above the valence-band top."], "on_the_method": {"known_error": "This sort of defect wasn't checked systematically, but donors' levels deeper than 0.1 eV were 0.4 eV from measured ones on average, and anion vacancies' 0.6 eV; formation energies were 0.5 eV off for Schottky and Frenkel pairs, nearly all in halides, and a like calculation of neutral oxygen vacancies was 0.8 eV off."}}, "run_times": {"this_property": ["Our DFT code, r²SCAN single point (72 atoms, 12 k-points): 11 s on 16 vCPUs (AMD EPYC).", "Our DFT code, HSE06 single point with band energies (72 atoms, 6 k-points, bands at 4 k-points): 8.1 min on 32 vCPUs (Intel Xeon).", "Our DFT code, r²SCAN single point with band energies (72 atoms, 24 k-points, bands at 4 k-points): 18 s on 16 vCPUs (Intel Xeon).", "Our DFT code, r²SCAN DFPT Γ-point phonons, permittivity and Born charges with their ground state (72 atoms, 12 k-points, further k-points of its own for the field's response): 11 min on 16 vCPUs (Intel Xeon).", "pydefect, finite-size charge corrections, 34 runs: 2 to 4 s each on 4 vCPUs, summing to 89 s.", "Its runs, timed or not, include those on the perfect crystal, and any on an element, but not those behind its hull of competing phases."]}}